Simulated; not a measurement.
{"formula": "ScRh3", "space_group": "Pm-3m", "property": "relaxed structure and ground state", "method": {"name": "revPBE+D3", "program": "dft", "in_general": "The crystal is relaxed with density functional theory in a plane-wave PAW code, using revPBE+D3, with spin. That is revPBE, a GGA functional, with the D3(BJ) correction for dispersion forces. DFT starts from a learned potential's guess (PET-MAD or PET-OMat) where that lies near the starting structure, and from the starting structure too where the guess goes far. A few collinear magnetic orders are tried wherever a moment survives, and the relaxation keeps the starting symmetry unless such an order lowers it. All this is at 0 K, for perfectly ordered crystals, without zero-point energy, spin–orbit coupling or a Hubbard U."}, "values": {"volume_Å3_per_atom": 14.38, "density_g_per_cm3": 10.21, "formation_energy_eV_per_atom": -0.641, "band_gap_eV": 0.0, "magnetic_order": "none"}, "structure": {"cell": {"a": 3.86}, "sites": [["Sc", "1a", 0, 0, 0], ["Rh", "3c", 0, 0.5, 0.5]], "relaxed_in": "revPBE+D3", "starting_structure": "a measured one from the Crystallography Open Database", "before_relaxation": {"space_group": "Pm-3m", "cell": {"a": 3.9}, "sites": [["Sc", "1a", 0, 0, 0], ["Rh", "3c", 0, 0.5, 0.5]]}}, "measured": ["Measured at an unlisted temperature: a = 3.900 Å (Dwight et al., Acta Crystallographica 14, 75, 1961; COD 2310176). The relaxed volume is 3.0% smaller."], "notes_on_the_results": {"notes": ["Relaxed ScRh₃: space group Pm-3m, 4 atoms in the primitive cell, 14.38 Å³ per atom, 10.21 g/cm³", "Neighbours: Sc has 12 Rh at 2.73 Å [cuboctahedron]. Rh has 4 Sc at 2.73 Å and 8 Rh at 2.73 Å [cuboctahedron]. The shortest Sc–Sc distance is 3.86 Å.", "Formation energy: −0.641 eV per atom, from hcp Sc (space group P6_3/mmc) and fcc Rh (space group Fm-3m).", "Magnetism: no moments. No lower state came from starting with parallel or opposed spins.", "Band gap (revPBE+D3): none, so it is a metal. The density of states at the Fermi level, averaged over about 0.1 eV, is 0.94 per eV per atom."]}, "run_times": {"this_calculation": ["revPBE+D3 single point, 16 runs: from 5 s (4 atoms, 9×9×9 k-mesh, light settings) to 23 s (8 atoms, 432 k-points, spin-polarised, light settings) on 4 vCPUs (Intel Xeon), summing to 3.1 min.", "revPBE+D3 relaxation, 2 runs (4 atoms): 14 s (686 k-points, 5 steps) and 14 s (3,456 k-points, 4 steps) on 4 vCPUs (Intel Xeon).", "revPBE+D3 single point with band energies (4 atoms, 686 k-points, bands at 140 k-points): 21 s on 4 vCPUs (Intel Xeon).", "s-dftd3, D3 dispersion energies at several volumes (4 atoms): 2 s on 4 vCPUs (AMD EPYC).", "Together these used 16 vCPU-minutes."]}}